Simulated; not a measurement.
{"series": "Permittivity and gap: Ruddlesden–Popper A₃Zr₂O₇, as a (001) film at −2% biaxial strain", "what_changes": "A", "about": "These values are gathered from the members' own records, and the series may have further members that aren't given here. A pair of members is compared in the methods that have both. The methods disagree on it if two put it in opposite orders, each by more than any stated margin, and it's otherwise too close to tell if one is within that margin. Signs are counted likewise. A percentage is null where the mean size is within the margin. Agreement between methods doesn't show that they're right.", "quantities": [{"quantity": "1000 over the static permittivity normal to the film", "methods_and_checks": ["DFT in VASP at 0 K, in small ordered cells, from structures that the learned potential PET-MAD proposed. Each functional has its own relaxations. A ferroelectric cell's permittivity is that of one frozen domain. So a dopant or strain that makes it more polar can lower it here, and yet raise it at room temperature, by bringing the Curie point nearer. No such permittivity has a check against measurements. Of the checks against measurements that bear on such cells, r²SCAN+rVV10 passed 2 and missed 1, as the members' records say."], "members": [{"member": "Ba", "r²SCAN+rVV10": 37.9, "PBEsol": 36.7, "LDA": 40.0}, {"member": "Ca", "note": "By formal charges, its ions' shifts give a polarisation in µC/cm² of 12.3 in r²SCAN+rVV10, 12.9 in PBEsol and 13.5 in the LDA.", "r²SCAN+rVV10": 37.5, "PBEsol": 33.0, "LDA": 31.1}, {"member": "Sr", "note": "By formal charges, its ions' shifts give a polarisation in µC/cm² of 3.3 in r²SCAN+rVV10, 4.5 in PBEsol and 4.5 in the LDA.", "r²SCAN+rVV10": 52.3, "PBEsol": 49.0, "LDA": 52.2}], "agreement": {"margin": 0.5, "all methods": {"on_each_member's_sign": {"agree": 3, "disagree": 0}, "on_each_pair's_order": {"agree": 2, "disagree": 0, "too_close_to_tell": 1}}, "PBEsol against r²SCAN+rVV10": {"on_each_member's_sign": {"agree": 3, "disagree": 0}, "on_each_pair's_order": {"agree": 2, "disagree": 0, "too_close_to_tell": 1}, "mean_difference": -3.0, "mean_absolute_difference_as_percent_of_the_mean_size": 7.0, "mean_absolute_difference_in_changes_between_members_as_percent_of_their_mean_size": 22.3}, "LDA against r²SCAN+rVV10": {"on_each_member's_sign": {"agree": 3, "disagree": 0}, "on_each_pair's_order": {"agree": 2, "disagree": 0, "too_close_to_tell": 1}, "mean_difference": -1.47, "mean_absolute_difference_as_percent_of_the_mean_size": 6.7, "mean_absolute_difference_in_changes_between_members_as_percent_of_their_mean_size": 57.4}}}, {"quantity": "1000 over the mean static permittivity", "methods_and_checks": ["DFT in VASP at 0 K, in small ordered cells, from structures that the learned potential PET-MAD proposed. Each functional has its own relaxations. A ferroelectric cell's permittivity is that of one frozen domain. So a dopant or strain that makes it more polar can lower it here, and yet raise it at room temperature, by bringing the Curie point nearer. No such permittivity has a check against measurements. Of the checks against measurements that bear on such cells, r²SCAN+rVV10 passed 2 and missed 1, as the members' records say."], "members": [{"member": "Ba", "r²SCAN+rVV10": 33.5, "PBEsol": 28.4, "LDA": 30.4}, {"member": "Ca", "note": "By formal charges, its ions' shifts give a polarisation in µC/cm² of 12.3 in r²SCAN+rVV10, 12.9 in PBEsol and 13.5 in the LDA.", "r²SCAN+rVV10": 39.3, "PBEsol": 35.4, "LDA": 35.8}, {"member": "Sr", "note": "By formal charges, its ions' shifts give a polarisation in µC/cm² of 3.3 in r²SCAN+rVV10, 4.5 in PBEsol and 4.5 in the LDA.", "r²SCAN+rVV10": 37.4, "PBEsol": 35.9, "LDA": 38.5}], "agreement": {"margin": 0.5, "all methods": {"on_each_member's_sign": {"agree": 3, "disagree": 0}, "on_each_pair's_order": {"agree": 2, "disagree": 1}}, "PBEsol against r²SCAN+rVV10": {"on_each_member's_sign": {"agree": 3, "disagree": 0}, "on_each_pair's_order": {"agree": 2, "disagree": 0, "too_close_to_tell": 1}, "mean_difference": -3.5, "mean_absolute_difference_as_percent_of_the_mean_size": 9.5, "mean_absolute_difference_in_changes_between_members_as_percent_of_their_mean_size": 62.1}, "LDA against r²SCAN+rVV10": {"on_each_member's_sign": {"agree": 3, "disagree": 0}, "on_each_pair's_order": {"agree": 2, "disagree": 1}, "mean_difference": -1.83, "mean_absolute_difference_as_percent_of_the_mean_size": 7.0, "mean_absolute_difference_in_changes_between_members_as_percent_of_their_mean_size": 79.3}}}, {"quantity": "the permittivity between fields of ±1 MV/cm normal to the film", "methods_and_checks": ["DFT in VASP at 0 K, in small ordered cells, from structures that the learned potential PET-MAD proposed. Each functional has its own relaxations. For such cells it has no check against measurements."], "members": [{"member": "Ba", "r²SCAN+rVV10": 26.3, "PBEsol": 27.4, "LDA": 25.0}, {"member": "Ca", "r²SCAN+rVV10": 26.7, "PBEsol": 30.3, "LDA": 31.9}, {"member": "Sr", "r²SCAN+rVV10": 19.1, "PBEsol": 20.5, "LDA": 19.2}], "agreement": {"margin": 0.8, "all methods": {"on_each_member's_sign": {"agree": 3, "disagree": 0}, "on_each_pair's_order": {"agree": 2, "disagree": 0, "too_close_to_tell": 1}}, "PBEsol against r²SCAN+rVV10": {"on_each_member's_sign": {"agree": 3, "disagree": 0}, "on_each_pair's_order": {"agree": 2, "disagree": 0, "too_close_to_tell": 1}, "mean_difference": 2.03, "mean_absolute_difference_as_percent_of_the_mean_size": 8.5, "mean_absolute_difference_in_changes_between_members_as_percent_of_their_mean_size": 32.9}, "LDA against r²SCAN+rVV10": {"on_each_member's_sign": {"agree": 3, "disagree": 0}, "on_each_pair's_order": {"agree": 2, "disagree": 0, "too_close_to_tell": 1}, "mean_difference": 1.33, "mean_absolute_difference_as_percent_of_the_mean_size": 9.2, "mean_absolute_difference_in_changes_between_members_as_percent_of_their_mean_size": 85.5}}}, {"quantity": "the gap, in eV", "methods_and_checks": ["DFT in VASP at 0 K, in small ordered cells, from structures that the learned potential PET-MAD proposed. Each functional has its own relaxations, but for the hybrids and any G₀W₀, which are on the r²SCAN+rVV10 structures. Of the checks against measurements that bear on such cells, HSE06 passed 1 and missed none, as the members' records say."], "members": [{"member": "Ba", "r²SCAN+rVV10": 3.99, "PBEsol": 3.49, "LDA": 3.5, "HSE06": 5.01, "dielectric-dependent hybrid": 5.42}, {"member": "Ca", "r²SCAN+rVV10": 4.66, "PBEsol": 4.1, "LDA": 4.11, "HSE06": 5.78, "dielectric-dependent hybrid": 6.32}, {"member": "Sr", "r²SCAN+rVV10": 4.42, "PBEsol": 3.88, "LDA": 3.88, "HSE06": 5.48, "dielectric-dependent hybrid": 6.03}], "agreement": {"margin": 0.02, "all methods": {"on_each_member's_sign": {"agree": 3, "disagree": 0}, "on_each_pair's_order": {"agree": 3, "disagree": 0}}, "PBEsol against r²SCAN+rVV10": {"on_each_member's_sign": {"agree": 3, "disagree": 0}, "on_each_pair's_order": {"agree": 3, "disagree": 0}, "mean_difference": -0.533, "mean_absolute_difference_as_percent_of_the_mean_size": 12.2, "mean_absolute_difference_in_changes_between_members_as_percent_of_their_mean_size": 9.0}, "LDA against r²SCAN+rVV10": {"on_each_member's_sign": {"agree": 3, "disagree": 0}, "on_each_pair's_order": {"agree": 3, "disagree": 0}, "mean_difference": -0.527, "mean_absolute_difference_as_percent_of_the_mean_size": 12.1, "mean_absolute_difference_in_changes_between_members_as_percent_of_their_mean_size": 9.0}, "HSE06 against r²SCAN+rVV10": {"on_each_member's_sign": {"agree": 3, "disagree": 0}, "on_each_pair's_order": {"agree": 3, "disagree": 0}, "mean_difference": 1.07, "mean_absolute_difference_as_percent_of_the_mean_size": 24.5, "mean_absolute_difference_in_changes_between_members_as_percent_of_their_mean_size": 14.9}, "dielectric-dependent hybrid against r²SCAN+rVV10": {"on_each_member's_sign": {"agree": 3, "disagree": 0}, "on_each_pair's_order": {"agree": 3, "disagree": 0}, "mean_difference": 1.57, "mean_absolute_difference_as_percent_of_the_mean_size": 36.0, "mean_absolute_difference_in_changes_between_members_as_percent_of_their_mean_size": 34.3}}}]}